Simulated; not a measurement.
{"formula": "LiGeBO4", "space_group": "I-4", "property": "point defect", "of": {"defect": "Li vacancy"}, "method": {"name": "HSE06 supercell at one k-point, with the atoms held where r²SCAN left them after a search in PBEsol, and corrected for its size", "program": "VASP 6.6.1, with our DFT code for the band gap and the permittivities, and pydefect 0.10.1 for the correction", "known_error": "This sort of defect wasn't checked systematically, but donors' levels deeper than 0.1 eV were 0.3 eV from measured ones on average, and anion vacancies' 0.5 eV; it binds localised holes less deeply than our study in r²SCAN, by up to 2 eV in the widest gaps."}, "notes": ["Charges from +3 to −1 were calculated, in a supercell of 91 atoms whose images lie 10.1 Å apart. There, at one mean-value k-point, away from Γ, VASP relaxed 17 defect structures with PBEsol, and then, with r²SCAN, the best at each charge that the defect held. A relaxation stops, often at its first step in the second functional, once it is predicted to gain under 4 meV more in the first or 8 meV in the second, and that gain is counted. One that runs out of steps may have up to 50 meV left. The size correction (after Kumagai and Oba) uses a static permittivity of 6.0 to 6.9 by axis.", "Only the nearest neighbours are listed, so longer bonds may be left out.", "The remaining notes are on the crystal's structure and ground state.", "The gap in r²SCAN is typically 20 to 30% too narrow, by our tests."], "caution": "Some of these results are doubtful; see the notes after them.", "structure": {"cell": {"a": 4.496, "c": 6.909}, "sites": [["Li", "2a", 0, 0, 0], ["Ge", "2b", 0, 0, 0.5], ["B", "2c", 0, 0.5, 0.25], ["O", "8g", 0.1706, 0.287, 0.3679]], "relaxed_in": "r²SCAN", "starting_structure": "a measured one from the Crystallography Open Database"}, "values": {"host_band_gap_eV": 6.79, "stable_charges": [1, 0, -1], "further_charges_may_be_stable": true, "transition_levels": [{"charges": "+1/0", "above_valence_band_eV": 0.6, "below_conduction_band_eV": 6.18}, {"charges": "0/-1", "above_valence_band_eV": 1.14, "below_conduction_band_eV": 5.64}]}, "ground_state": {"method": "r²SCAN", "program": "our DFT code", "energy_above_hull_meV_per_atom": 0, "magnetic_order": "none"}, "notes_on_the_results": {"notes": ["VASP then ran HSE06 on three of the defect's structures and on the perfect cell, with the atoms held. Those are the states that were stable in r²SCAN or might become so, and the hybrid hasn't tested any other charge. The valence-band top is the perfect cell's highest level, moved by r²SCAN's step from its k-point to the true top, and the gap of 6.8 eV is HSE06's by our DFT code.", "As the Fermi level rises through the gap, the defect's charge goes from +1 to 0, then −1. (+1/0) lies 0.60 eV above the valence-band top and 6.18 eV below the conduction-band bottom. (0/−1) lies 1.14 eV above the valence-band top and 5.64 eV below the conduction-band bottom.", "Counting from the valence-band top, the study from r²SCAN's energies, in the same gap, has (0/−1) at 1.90 eV. That study's energy at a charge of 0 isn't plain r²SCAN's, whose self-interaction tends to spread a carrier. The trapped hole's energy is taken from its orbital, as calculated in the same structure without that carrier.", "At a charge of −1, its 4 nearest O (at first 1.99 Å away) move about 0.1 Å outwards. At a charge of 0, with one unpaired electron and 91% of the atoms' spin on two O, its 4 nearest O (at first 1.99 Å away) move about 0.05 Å outwards. At a charge of +1, one O atom nearby moves 1.1 Å, and then has 1 O at 1.49 Å, while one other O atom moves 0.6 Å.", "At a charge of +1, HSE06 leaves a force of 0.8 eV/Å, net of any in the perfect cell, on an atom, so that state might gain up to some tenths of an eV by relaxing. With self-interaction taken out, the study in r²SCAN traps a hole 1.90 eV from the valence-band top, at a charge of 0. Methods can differ by half an eV or more on such a carrier, even on one structure.", "No starting structure put a second hole into the first one's distortion, so a state with two may lie lower than any here, which would deepen its level or add one.", "The study in r²SCAN has these doubts, which the hybrid hasn't tested. With the Fermi level at the valence-band top, Ge on Li's site and a distant vacancy of Ge together cost 4.3 eV less, so there this vacancy may turn into such a pair.", "In the study in r²SCAN, the last hole at a charge of +1 is bound hardly more deeply, if at all, than one that traps itself in the perfect crystal, which gains 1.03 eV with its self-interaction avoided. So it may belong or pass to the host, and that charge may not be stable. HSE06 often makes so wide a gap too narrow, by a few tenths of an eV or, in the widest, by over 2 eV, so levels may lie further from one edge or both than is given, and one just inside the true gap may be missed."]}, "run_times": {"this_property": ["Our DFT code, r²SCAN single point (7 atoms, 5×5×5 k-mesh): 3 s on 4 vCPUs (AMD EPYC 9R45).", "Our DFT code, HSE06 single point with band energies (7 atoms, 75 k-points, bands at 3 k-points): 15 s on 16 vCPUs (AMD EPYC).", "Our DFT code, r²SCAN single point with band energies (7 atoms, 245 k-points, bands at 4 k-points): 6 s on 4 vCPUs (AMD EPYC).", "Our DFT code, r²SCAN DFPT Γ-point phonons, permittivity and Born charges with their ground state (7 atoms, 5×5×5 k-mesh, further k-points of its own for the field's response): 13 s on 4 vCPUs (AMD EPYC 9R45).", "pydefect, finite-size charge corrections, 26 runs: 2 s each on 4 vCPUs (Intel Xeon), summing to 52 s.", "Its runs, timed or not, include those on the perfect crystal, and the semilocal search for the defect's structures."]}}